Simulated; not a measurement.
{"formula": "Sr2RhHfO6", "space_group": "Fm-3m", "property": "magnetic ground state among collinear orders", "method": {"name": "r²SCAN", "program": "dft", "known_error": "On oxides and halides that come out as metals without a U in our tests, it told rightly whether a magnet has a net moment or is an antiferromagnet in 25 of 44, and gave moments to 32 of 38 that have no magnetic order. Its competing phases and elements may have used any of our builds. Put on one zero, their energies agreed within 0.13 meV per atom in nine of ten, but about one magnetic run in fifty ended in another state."}, "notes": ["The moments are spins alone, and a site's is that within a sphere whose radius is about 0.4 of its atom's shortest bond. That holds only a third to three quarters of a 4d or 5d ion's spin.", "The values with spin–orbit coupling rest on a further run, with no atom moved and the spins started along c. All the others leave it out.", "Without a U, r²SCAN can turn an insulating oxide or halide with moments into a metal.", "The magnetic orders were compared without spin–orbit coupling, which is strong on Rh, and can change which is lowest.", "r²SCAN can give a metal moments that are too large, or that the real one lacks, and can choose the wrong order."], "caution": "Some of these results are doubtful; see the notes after them.", "values": {"magnetic_order": "ferromagnetic", "kind_of_order_is_decided_in_this_method": true, "net_moment_μB_per_formula_unit": 1.0, "magnetisation_T": 0.09, "site_moments_μB": {"Rh": 0.5, "O": 0.07}, "spin_polarisation_at_fermi_level_percent": -100, "whole_band_gap_of_the_insulating_spin_eV": 2.45, "with_spin_orbit": {"sizes_of_spin_moments_μB": {"Rh": 0.49}, "net_spin_moment_μB_per_formula_unit": 0.97}, "without_it_on_the_same_k_points": {"sizes_of_spin_moments_μB": {"Rh": 0.5}, "net_spin_moment_μB_per_formula_unit": 1.0}, "list_of_orders": [{"order": "parallel spins", "energy_meV_per_magnetic_atom": 0}, {"order": "spins opposed in 1/4 of the Rh–Rh pairs at 5.67 Å", "energy_meV_per_magnetic_atom": 18.8}, {"order": "spins opposed in half of the Rh–Rh pairs at 5.67 Å (0.4 μB on Rh)", "energy_meV_per_magnetic_atom": 35}, {"order": "spins opposed in 2/3 of the Rh–Rh pairs at 5.67 Å (0.2 μB on Rh)", "energy_meV_per_magnetic_atom": 44}]}, "structure": {"cell": {"a": 8.019}, "sites": [["Sr", "8c", 0.25, 0.25, 0.25], ["Rh", "4a", 0, 0, 0], ["Hf", "4b", 0.5, 0.5, 0.5], ["O", "24e", 0.2456, 0, 0]], "relaxed_in": "r²SCAN", "starting_structure": "a calculated one from the Alexandria database"}, "ground_state": {"method": "r²SCAN", "program": "dft", "energy_above_hull_meV_per_atom": 9}, "notes_on_the_results": {"notes": ["By their coarse meshes of k-points, the list's energies can be several meV off.", "The polarisation is averaged over about 0.1 eV, and is negative since it favours the minority spin.", "This is the lowest state found from 15 collinear starts. The list's distances and energies, per Rh, are from rougher runs with fewer k-points, on the structure relaxed from parallel spins. With the full k-points, and relaxed only where that promised a gain, the best other state of short period (spins opposed in half of the pairs at 5.67 Å) lies 31 meV per Rh higher. An order that turns over less often, as with two layers up and two down, or unevenly, as with one spin in four, lies closer to parallel spins, at +19.0 meV per Rh with the full k-points, but isn't counted as the best other state. The list leaves out the state without moments, which lies at +50.", "The Rh ions lie on a symmetry axis and, by a rough count from the net moment, may have their d level partly filled. Uniform strains that split it led to no clearly lower state, but no run started from a Jahn–Teller distortion that alternates from ion to ion. So r²SCAN could have missed a gap that needs such a distortion, or an order of the orbitals or charges.", "It is a half-metal, with its gap in the majority spin."]}}